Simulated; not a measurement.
{"formula": "Al2O3", "space_group": "P-31c", "property": "relaxed structure and formation energy", "method": {"name": "r²SCAN", "program": "dft", "known_error": "On oxides and halides in our tests, it missed measured formation enthalpies by 0.07 eV per atom and volumes by 1% on average. Its competing phases and elements may have used any of our builds. Put on one zero, their energies agreed within 0.13 meV per atom in nine of ten, but about one magnetic run in fifty ended in another state."}, "notes": ["A learned potential took the relaxation's first steps, and DFT finished it. No distortion of lower symmetry was looked for, except any that an order of spins or orbitals brings, so the crystal may be unstable against one.", "The hull is built from a list of measured and predicted phases of these elements, in the same method. Most of those were relaxed by a learned potential and then loosely by DFT, which in a few left the potential's cell as it was.", "A label such as Al1 counts that element's sites, in the structure's order.", "The formation energy is relative to fcc Al and O₂ molecules.", "The gap in r²SCAN is typically 20 to 30% too narrow, by our tests."], "values": {"formation_energy_eV_per_atom": -3.222, "energy_above_hull_meV_per_atom": 86, "cohesive_energy_eV_per_atom": 6.36, "band_gap_eV": 6.74, "gap_is_direct": true, "least_direct_gap_eV": 6.74, "density_g_per_cm3": 3.78, "volume_Å3_per_atom": 8.95, "magnetic_order": "none", "dimensions_of_bonding": 3, "is_polar": false, "nearest_neighbours_Å": {"Al–O": 1.83}, "neighbours": {"Al1": "6 O at 1.92 Å [AlO₆ octahedron, angles 85 to 95°]", "Al2": "6 O at 1.92 Å [AlO₆ octahedron, angles 83 to 99°]", "Al3": "6 O (3 at 1.83 and 3 at 1.99 Å) [AlO₆ octahedron, angles 80 to 107°]", "O": "4 Al (1 at 1.83, 2 at 1.92 and 1 at 1.99 Å)"}, "shortest_distances_of_other_pairs_Å": {"Al–Al": 2.58}, "lowest_mixture_of_other_formulas": [{"formula": "Al5O8", "space_group": "P6_3mc", "share_of_atoms": 0.975, "formation_energy_eV_per_atom": -3.071, "structure_is_from": "the Materials Project"}, {"formula": "Al", "share_of_atoms": 0.025}], "energy_above_that_mixture_meV_per_atom": -227}, "measured": ["Measured on Al2O3 (α, R-3c): band gap 8.7 eV (single crystal).", "Measured on Al2O3 (R-3c): band gap 8.8 eV.", "Measured on Al2O3 (α, R-3c): band gap 8.8 eV (direct).", "Measured on Al2O3 (sapphire, R-3c): band gap 9.0 eV (300 K).", "Measured on Al2O3 (phase not stated): cohesive energy 6.386 eV per atom (heats of formation).", "Measured on Al2O3 (phase not stated): cohesive energy 6.33 eV per atom (atomization enthalpy at 298 K, from measured heats, thermochemical cycle).", "Measured on Al2O3 (α, R-3c): density 3.97 g/cm³ (theoretical density).", "Measured on Al2O3 (corundum, R-3c): density 4 g/cm³ (298 K).", "Measured on Al2O3 (R-3c): density 3.96 g/cm³ (ceramic, sintered).", "Measured on Al2O3 (phase not stated): formation enthalpy -400 kcal/mol (thermodynamic measurements).", "Measured on Al2O3 (corundum, R-3c): formation enthalpy -1675.7 kJ/mol (298 K, internally consistent dataset, optimised value).", "Measured on Al2O3 (ρ): formation enthalpy -1657 kJ/mol (298.15 K).", "Measured on Al2O3 (alpha (corundum), R-3c): optical gap 8.7 eV (optical absorption).", "Measured on Al2O3 (R-3c): volume 8.47 Å³/atom (diffraction).", "Measured on Al2O3 (R-3c): volume 8.48 Å³/atom (diffraction)."], "structure": {"cell": {"a": 4.798, "c": 8.977}, "sites": [["Al", "2b", 0, 0, 0], ["Al", "2c", "1/3", "2/3", 0.25], ["Al", "4f", "1/3", "2/3", 0.5372], ["O", "12i", 0.0315, 0.3551, 0.112]], "relaxed_in": "r²SCAN", "before_relaxation": {"source": "a calculated one from the Alexandria database", "space_group": "P-31c", "cell": {"a": 4.845, "c": 9.08}, "sites": [["Al", "2b", 0, 0, 0], ["Al", "2c", "1/3", "2/3", 0.25], ["Al", "4f", "1/3", "2/3", 0.5373], ["O", "12i", 0.0316, 0.3551, 0.112]]}}, "notes_on_the_results": {"notes": ["Through its 6 O, Al1 shares edges with 6 Al, and corners with 6 Al (Al–O–Al 136°). Through its 6 O, Al2 shares faces with 2 Al, and corners with 12 Al (Al–O–Al 127 to 136°). Through its 6 O, Al3 shares a face with 1 Al, edges with 6 Al, and corners with 3 Al (Al–O–Al 127°).", "The crystal lies 86 meV per atom above another structure of this formula, a measured one (COD 2300448) in space group R-3c. That structure has a formation energy of −3.308 eV per atom and 8.5 Å³ per atom, and is listed with 10 atoms in its primitive cell. On its own mesh of k-points, that structure's gap is 7.1 eV in r²SCAN.", "No moments survive from a start with parallel spins.", "The band gap is direct, at Γ."]}, "run_times": {"relaxation_and_ground_state": ["The learned potential PET-MAD, first guess at the structure, which DFT may not use (20 atoms): 12 s on 4 vCPUs (Intel Xeon).", "r²SCAN single point, 2 runs (20 atoms): 6 s (75 k-points, spin-polarised) and 6 s (320 k-points) on 4 vCPUs (AMD EPYC).", "r²SCAN relaxation (20 atoms, 75 k-points, 5 steps): 7 s on 4 vCPUs (AMD EPYC).", "r²SCAN single point with band energies (20 atoms, 75 k-points, bands at 68 k-points): 6 s on 16 vCPUs (AMD EPYC).", "r²SCAN single point with band energies (20 atoms, 75 k-points, bands at 3 k-points): 4 s on 4 vCPUs (AMD EPYC).", "Together these used 3.9 vCPU-minutes."]}}